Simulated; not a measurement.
{"formula": "BaAg3", "space_group": "Pnma", "property": "electric field gradients and quadrupole couplings", "method": {"name": "r²SCAN", "program": "dft", "known_error": "In our tests on 74 crystals, 83 quadrupole couplings of various elements lay typically 10% from the measured ones, and within 25% four times in five, though small ones can be far off."}, "notes": ["The gradients are for atoms at rest. Vzz is the tensor's principal value of largest size. A coupling is the size of eQVzz/h, for the isotope's tabulated quadrupole moment Q (Stone, IAEA, INDC(NDS)-0833, 2021). A site's number counts its element's sites in the structure's order."], "caution": "Some of these results are doubtful; see the notes after them.", "structure": {"cell": {"a": 8.398, "b": 7.701, "c": 6.297}, "sites": [["Ba", "4c", 0.029, 0.25, 0.1225], ["Ag", "4c", 0.3641, 0.25, 0.8513], ["Ag", "8d", 0.157, 0.0635, 0.5811]], "relaxed_in": "r²SCAN", "starting_structure": "a calculated one from the Alexandria database"}, "values": {"sites": {"Ba": {"Vzz_1e21_V_per_m2": 5.91, "asymmetry": 0.65, "Vzz_axis": "along b", "isotope": "137Ba", "quadrupole_coupling_size_MHz": 33.7, "highest_NQR_line_MHz": 18.0}, "Ag1": {"Vzz_1e21_V_per_m2": 12.9, "asymmetry": 0.17}, "Ag2": {"Vzz_1e21_V_per_m2": 10.3, "asymmetry": 0.62}}}, "ground_state": {"method": "r²SCAN", "program": "dft", "energy_above_hull_meV_per_atom": 27, "magnetic_order": "none"}, "notes_on_the_results": {"notes": ["At Ag1 and Ag2, a coarser mesh of k-points may change the gradient by up to a quarter, or by 0.04 × 10²¹ V/m² where it is small."]}, "run_times": {"this_property": ["r²SCAN single point with electric field gradients, 2 runs (16 atoms): 26 s (480 k-points) and 26 s (240 k-points) on 16 vCPUs."]}}